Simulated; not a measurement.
{"formula": "Mn3O4", "space_group": "I4_1/amd", "property": "the bulk modulus, at the volume where the RPA's energy is least", "method": {"name": "the RPA on the bulk modulus, starting from the crystal as relaxed in r²SCAN+U (U = 1.7 eV on Mn)", "program": "VASP 6.6.1; our DFT code", "by_quantity": ["bulk modulus: RPA"], "in_general": "Exact exchange plus correlation in the random-phase approximation (RPA), on r²SCAN's orbitals, at five volumes, without vibrations. The ground state's own method gives the curve's shape. Against measurements listed by Goldzak et al. (2022) and Levämäki et al. (2014), it missed on average by 2% for seven simple insulators, 4% for ten nonmagnetic transition metals and 7% for five soft metals. r²SCAN missed by 3, 8 and 6%. VASP gives the exchange and correlation energies, or our DFT code for a soft metal, and in a check the other repeats them. Our own scripts choose the cells, combine and extrapolate the runs, and fit the curve.", "caveats": ["The error is judged from the energies' scatter and their changes with the settings, and from the error of the volume, on which a modulus depends steeply. It leaves out the RPA's own error."]}, "notes": ["VASP calculated the energy by the RPA, with exact exchange, on r²SCAN's orbitals, at 9.26, 10.23, 11.31, 12.50 and 13.82 Å³ per atom. The cell's shape changes as it does under a slight pressure in r²SCAN+U. At each volume, r²SCAN+U relaxed the atoms.", "The error is judged from the energies' scatter and their changes with the settings, and from the error of the volume, on which a modulus depends steeply. It leaves out the RPA's own error. The calculations went as far as 32 k-points."], "values": {"bulk_modulus_by_the_RPA_in_GPa": 140}, "structure": {"origin_choice": 2, "cell": {"a": 5.78, "c": 9.48}, "sites": [["Mn", "4a", 0, 0.75, 0.125], ["Mn", "8d", 0, 0, 0.5], ["O", "16h", 0, 0.0277, 0.258]], "relaxed_in": "r²SCAN+U (U = 1.7 eV on Mn)", "starting_structure": "a measured one from the Crystallography Open Database"}, "notes_on_the_results": {"notes": ["Bulk modulus by the RPA: 140 ± 17 GPa, at zero pressure and without vibrations. That is at 11.34 Å³ per atom, where its energy is least.", "From the same cells r²SCAN+U gives 140 GPa, at its own 11.31 Å³ per atom.", "At those volumes the RPA's energy lies 254, 59, 0, 46 and 151 meV per atom above the lowest of them, and r²SCAN+U's figures are 246, 55, 0, 43 and 151.", "It was run with spin, in the magnetic order that it was relaxed in. r²SCAN's orbitals give it up to 4.1 μB on an atom at the smallest volume, and 4.4 at the largest.", "r²SCAN+U's curve is scaled and tilted to fit the RPA's energies, which scatter about it by 2.4 meV per atom. The symmetry is kept, so nothing here tests whether the crystal is stable."], "on_the_method": {"uncertainty_of_the_calculation": {"bulk modulus": "17 GPa"}}}, "run_times": {"this_calculation": ["Our DFT code, r²SCAN+U relaxation in a fixed cell, 8 runs (14 atoms, 245 k-points, spin-polarised): from 92 s to 6.8 min (both of those: 5 steps) on 16 vCPUs, summing to 39 min."]}}